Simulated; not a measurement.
{"formula": "C14H12Br2O2", "space_group": "P-1", "property": "Bader charges", "method": {"name": "r²SCAN+rVV10, with Bader's analysis of the density", "program": "our DFT code", "known_error": "In our tests on over 100 crystals, our DFT code's and VASP's mean charges of an element differed by 0.01 e in the median, and by about 0.3 e at most, in perchlorates, where our DFT code's match a calculation with all the electrons."}, "notes": ["Sites are numbered by element in the order of the structure's list, and are given only where an element's atoms differ by 0.05 e or more.", "A Bader charge is not an oxidation state: in a salt it's usually smaller, and in an alloy it also counts how the atoms share the space.", "Our own script averages the atoms' charges, and gives any maximum of the density on a bond between two like atoms of a non-metal or metalloid to those atoms.", "The remaining notes are on the crystal's structure and ground state.", "In a crystal of molecules, the gap in r²SCAN+rVV10 was typically 35 to 45% narrower than by G₀W₀ in our tests."], "structure": {"cell": {"a": 8.042, "b": 8.743, "c": 9.597, "alpha": 73.72, "beta": 80.7, "gamma": 72.45}, "sites": [["C", "2i", 0.0182, 0.1808, 0.1709], ["C", "2i", 0.0555, 0.6705, 0.0718], ["C", "2i", 0.0788, 0.2152, 0.8731], ["C", "2i", 0.09, 0.688, 0.9185], ["C", "2i", 0.1545, 0.0604, 0.1185], ["C", "2i", 0.1652, 0.5303, 0.1745], ["C", "2i", 0.1854, 0.0775, 0.9641], ["C", "2i", 0.1829, 0.3592, 0.4142], ["C", "2i", 0.2376, 0.5724, 0.8511], ["C", "2i", 0.2608, 0.9207, 0.21], ["C", "2i", 0.3208, 0.9543, 0.9123], ["C", "2i", 0.3088, 0.4136, 0.4779], ["C", "2i", 0.392, 0.8058, 0.1554], ["C", "2i", 0.4229, 0.8225, 1.0041], ["H", "2i", 0.0045, 0.8331, 0.7124], ["H", "2i", 0.1022, 0.2308, 0.7565], ["H", "2i", 0.0831, 0.3207, 0.4964], ["H", "2i", 0.2259, 0.6007, 0.7344], ["H", "2i", 0.2378, 0.4435, 0.8989], ["H", "2i", 0.2398, 0.5184, 0.5243], ["H", "2i", 0.2508, 0.2593, 0.3614], ["H", "2i", 0.3641, 0.5836, 0.868], ["H", "2i", 0.3722, 0.3112, 0.5641], ["H", "2i", 0.4105, 0.4477, 0.3955], ["H", "2i", 0.4713, 0.7, 0.2279], ["H", "2i", 0.5245, 0.7296, 0.9618], ["O", "2i", 0.0827, 0.4957, 0.308], ["O", "2i", 0.3134, 0.454, 0.1431], ["Br", "2i", 0.2203, 0.8878, 0.4156], ["Br", "2i", 0.362, 0.9662, 0.7094]], "relaxed_in": "r²SCAN+rVV10", "starting_structure": "a measured one from the Crystallography Open Database"}, "values": {"mean_charges_e": {"C": 0.13, "H": 0.06, "O": -1.19, "Br": -0.08}, "charges_of_unlike_sites_e": {"C1": -0.02, "C2": -0.01, "C3": -0.02, "C4": 0.01, "C5": 0.02, "C6": 1.63, "C7": 0.02, "C8": 0.43, "C9": -0.01, "C10": -0.11, "C11": -0.11, "C12": -0.02, "C13": 0.03, "C14": 0.03, "H1": 0.06, "H2": 0.09, "H3": 0.04, "H4": 0.01, "H5": 0.04, "H6": 0.02, "H7": 0.06, "H8": 0.08, "H9": 0.03, "H10": 0.03, "H11": 0.08, "H12": 0.14, "O1": -1.14, "O2": -1.23}, "mean_basin_volumes_Å3": {"C": 9.4, "H": 6.4, "O": 15.1, "Br": 34.5}}, "ground_state": {"method": "r²SCAN+rVV10", "program": "our DFT code", "energy_above_hull_meV_per_atom": 184, "magnetic_order": "none"}, "notes_on_the_results": {"notes": ["The remaining notes are on the crystal's structure and ground state.", "Its volume ends 7% smaller than in the measured structure from which it began. The calculation leaves out thermal and zero-point expansion."]}, "run_times": {"this_property": ["Our DFT code, r²SCAN+rVV10 single point with Bader charges (60 atoms, 75 k-points): 67 s on 16 vCPUs (Intel Xeon)."]}}